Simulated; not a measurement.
{"material": "amorphous La₀.₉Al₀.₁O₀.₉₁N₀.₃₉ on Si", "family": "amorphous insulators on silicon, germanium and other cubic channels", "design": {"channel": "Si", "host": "La", "guest": "Al", "share": 0.1, "nitrogen": 0.3}, "what": "one periodic stack of amorphous La₀.₉Al₀.₁O₀.₉₁N₀.₃₉ and Si(001), with two interfaces", "formula": "Al5La41N22O52Si88", "method": "A stack is periodic, with two abrupt interfaces on Si(001), and has no native oxide, interlayer, hydrogen or fixed charge. The insulator has just enough extra anions to take the electrons of the faces' cut bonds. The insulator was melted and quenched between the faces by the learned potential PET-MAD, with every mass set to 25 u, under restraints that keep the channel whole, its back bonds free of anions, the anions apart and the film unpolarised. Then r²SCAN relaxed it for up to about eight steps at one k-point, with the channel's inner planes held, and lined up the two sides by the potentials at their atoms. The insulator's edges are medians over 6 cells of the glass alone, which PET-MAD quenched and r²SCAN relaxed. They are from PBE0 with 1/ε∞ of exact exchange, in one snapshot of PET-MAD's zero-point and 300 K vibrations. The channel's edges are HSE06's at r²SCAN's lattice, with the valence edge raised as spin–orbit coupling raises r²SCAN's. The code is our DFT code, but for the channel's lattice and spin–orbit shift and the glass's ε∞, which are VASP's.", "check_against_measurements": {"summary": "This method failed its check, against internal photoemission from one group on 12 channels and photoemission from seven groups on silicon. Between channels, a change in the insulator's conduction edge over the channel's valence edge was 0.68 eV off (root mean square), where 0.5 was allowed and predicting no change gives 0.70. A change of insulator was 0.69 eV off for electrons, against 0.64, and 0.87 for holes, against 0.92. Without silica, both were about twice as far off as predicting no change. Against internal photoemission, the conduction edges of insulators other than silica lay 0.5 eV too low on silicon, on average, and 0.5 eV too high on germanium. Barriers for holes were 0.7 eV too high on average, and Al₂O₃'s and HfO₂'s on silicon 0.9 to 2.3 eV too high. Nine of the alloy channels weren't compared, SiGe among them. The channel's gap, which the barrier for electrons subtracts, is unchecked, as are the density, the permittivity and the bonds.", "properties": {}}, "caveats": ["The potential feels no long-range field, and it sets where the ions near the interface end up, and so the interface's dipole. Melting eight pairs again in r²SCAN moved their mean barriers by up to 0.7 eV, and the standard errors leave that out.", "A stack has a gap if r²SCAN gives it over 0.3 eV at its one k-point. The others are averaged in, and the mean is unsound if they are the majority.", "By our own rule, a cell is partly crystallised if its cations' strongest Bragg peak is over half a perfect crystal's. Glassy ones have 0.15 to 0.4 of it, and some lie between.", "The hybrid's gaps of these glasses can miss those of real films by about 2 eV either way. Silica's is 9.9 eV against a measured 8.9 (Afanas'ev and Stesmans, 2000)."], "against_photoemission": "This very pair wasn't compared. In the check's AlLaO₃ on Si, the insulator's conduction edge over the channel's valence edge is within 0.1 eV of one group's measured value, and the barrier for holes is 0.36 eV above what follows from that group's gap of the insulator. Nitrogen moves the valence edge, and this design may miss by another amount.", "this_stack": {"electron_barrier_ev": 0.574, "hole_barrier_ev": 1.418, "r2scan_gap_at_one_k_point_ev": 0.427}, "mean_of_all_stacks": {"electron_barrier_ev": 0.643, "hole_barrier_ev": 1.344, "percent_with_a_gap": 100.0}, "partly_crystallised": false, "strongest_bragg_peak_of_the_cations": 0.187, "mean_atom_of_the_channel_faces": {"bonds_to_insulator_anions": 1.875, "bonds_to_insulator_cations": 0.0, "bonds_along_the_face": 0.125, "share_with_under_four_bonds": 0.062}, "largest_force_left_ev_angstrom": 0.211, "quench_ps": 13.8, "structure_from_learned_potential": {"lattice_angstrom": [[10.88, 0.0, 0.0], [0.0, 10.88, 0.0], [0.0, 0.0, 33.978]], "sites_fractional": [["Si", 0.0445, 0.0354, 0.3949], ["Si", 0.1969, 0.2149, 0.3989], ["Si", 0.9724, 0.4786, 0.3977], ["Si", 0.29, 0.7737, 0.4112], ["Si", 0.4717, 0.0039, 0.4019], ["Si", 0.7768, 0.2664, 0.4044], ["Si", 0.5234, 0.5172, 0.4027], ["Si", 0.7266, 0.7299, 0.3981], ["Si", 0.1198, 0.3747, 0.3578], ["Si", 0.3629, 0.1325, 0.3601], ["Si", 0.1358, 0.8667, 0.363], ["Si", 0.3772, 0.6268, 0.3629], ["Si", 0.628, 0.3713, 0.3631], ["Si", 0.877, 0.1242, 0.3603], ["Si", 0.6197, 0.8847, 0.362], ["Si", 0.8678, 0.6227, 0.3579], ["Si", 0.9967, 0.2493, 0.3188], ["Si", 0.2491, 0.9972, 0.3204], ["Si", 0.0014, 0.7506, 0.3214], ["Si", 0.2519, 0.5028, 0.3214], ["Si", 0.4992, 0.2517, 0.3218], ["Si", 0.7498, 0.9998, 0.3208], ["Si", 0.4989, 0.7526, 0.3217], ["Si", 0.7458, 0.4948, 0.3196], ["Si", 0.125, 0.125, 0.2802], ["Si", 0.375, 0.375, 0.2802], ["Si", 0.125, 0.625, 0.2802], ["Si", 0.375, 0.875, 0.2802], ["Si", 0.625, 0.125, 0.2802], ["Si", 0.875, 0.375, 0.2802], ["Si", 0.625, 0.625, 0.2802], ["Si", 0.875, 0.875, 0.2802], ["Si", 0.0, 0.0, 0.2401], ["Si", 0.25, 0.25, 0.2401], ["Si", 0.0, 0.5, 0.2401], ["Si", 0.25, 0.75, 0.2401], ["Si", 0.5, 0.0, 0.2401], ["Si", 0.75, 0.25, 0.2401], ["Si", 0.5, 0.5, 0.2401], ["Si", 0.75, 0.75, 0.2401], ["Si", 0.125, 0.375, 0.2001], ["Si", 0.375, 0.125, 0.2001], ["Si", 0.125, 0.875, 0.2001], ["Si", 0.375, 0.625, 0.2001], ["Si", 0.625, 0.375, 0.2001], ["Si", 0.875, 0.125, 0.2001], ["Si", 0.625, 0.875, 0.2001], ["Si", 0.875, 0.625, 0.2001], ["Si", 0.0, 0.25, 0.1601], ["Si", 0.25, 0.0, 0.1601], ["Si", 0.0, 0.75, 0.1601], ["Si", 0.25, 0.5, 0.1601], ["Si", 0.5, 0.25, 0.1601], ["Si", 0.75, 0.0, 0.1601], ["Si", 0.5, 0.75, 0.1601], ["Si", 0.75, 0.5, 0.1601], ["Si", 0.125, 0.125, 0.1201], ["Si", 0.375, 0.375, 0.1201], ["Si", 0.125, 0.625, 0.1201], ["Si", 0.375, 0.875, 0.1201], ["Si", 0.625, 0.125, 0.1201], ["Si", 0.875, 0.375, 0.1201], ["Si", 0.625, 0.625, 0.1201], ["Si", 0.875, 0.875, 0.1201], ["Si", 0.0047, 0.993, 0.0789], ["Si", 0.2474, 0.2525, 0.0802], ["Si", 0.9994, 0.4996, 0.0793], ["Si", 0.2548, 0.7498, 0.0816], ["Si", 0.4954, 0.0081, 0.0784], ["Si", 0.7523, 0.2419, 0.0761], ["Si", 0.5046, 0.4952, 0.0803], ["Si", 0.7548, 0.7525, 0.0791], ["Si", 0.1213, 0.3711, 0.039], ["Si", 0.3719, 0.1417, 0.0366], ["Si", 0.1425, 0.8745, 0.0392], ["Si", 0.3747, 0.6206, 0.043], ["Si", 0.623, 0.3737, 0.0361], ["Si", 0.8788, 0.1038, 0.0356], ["Si", 0.6267, 0.8827, 0.0411], ["Si", 0.8901, 0.634, 0.0376], ["Si", 0.0161, 0.2239, 0.9977], ["Si", 0.2361, 0.0274, 0.9964], ["Si", 0.0623, 0.7196, 0.9976], ["Si", 0.2503, 0.5008, 0.0013], ["Si", 0.4506, 0.3025, 0.9931], ["Si", 0.7507, 0.9751, 0.9913], ["Si", 0.5193, 0.7333, 0.0069], ["Si", 0.7376, 0.5291, 0.0023], ["N", 0.8213, 0.9493, 0.5248], ["O", 0.0401, 0.5568, 0.4325], ["O", 0.4332, 0.578, 0.7778], ["O", 0.6651, 0.3721, 0.7034], ["O", 0.3805, 0.1793, 0.5191], ["O", 0.544, 0.9175, 0.6309], ["O", 0.5788, 0.4794, 0.8885], ["O", 0.6774, 0.1999, 0.8807], ["O", 0.2454, 0.9932, 0.6672], ["La", 0.9738, 0.5037, 0.9295], ["La", 0.7318, 0.2873, 0.9419], ["O", 0.005, 0.0044, 0.4413], ["La", 0.3333, 0.883, 0.617], ["O", 0.2175, 0.7234, 0.7254], ["N", 0.0052, 0.7207, 0.5199], ["Al", 0.3762, 0.9234, 0.8549], ["O", 0.7961, 0.7429, 0.5806], ["La", 0.0256, 0.0297, 0.6591], ["La", 0.6378, 0.9421, 0.567], ["O", 0.4807, 0.7816, 0.9628], ["N", 0.3794, 0.8952, 0.42], ["O", 0.9837, 0.8673, 0.7141], ["Al", 0.5597, 0.1409, 0.8491], ["La", 0.5121, 0.0045, 0.9352], ["La", 0.365, 0.4961, 0.6406], ["O", 0.4994, 0.2418, 0.9505], ["N", 0.1954, 0.2648, 0.446], ["N", 0.5779, 0.8607, 0.7387], ["O", 0.7416, 0.6667, 0.5121], ["La", 0.0763, 0.7038, 0.6766], ["O", 0.5863, 0.4822, 0.6175], ["La", 0.2239, 0.2937, 0.5531], ["N", 0.3505, 0.4118, 0.9737], ["La", 0.0222, 0.7659, 0.4544], ["La", 0.6728, 0.6713, 0.922], ["O", 0.5168, 0.0806, 0.4414], ["O", 0.1235, 0.1254, 0.9804], ["N", 0.8893, 0.3646, 0.4179], ["La", 0.2802, 0.2065, 0.6919], ["N", 0.6208, 0.633, 0.417], ["O", 0.9123, 0.8799, 0.8047], ["N", 0.0729, 0.1239, 0.8334], ["La", 0.2832, 0.776, 0.9349], ["O", 0.6238, 0.6301, 0.9932], ["O", 0.0294, 0.2455, 0.5287], ["La", 0.4959, 0.3886, 0.7488], ["O", 0.0431, 0.6162, 0.802], ["O", 0.2942, 0.8469, 0.5516], ["N", 0.7798, 0.4993, 0.9554], ["La", 0.0352, 0.7824, 0.8495], ["O", 0.8174, 0.7436, 0.6604], ["Al", 0.9095, 0.8363, 0.9287], ["O", 0.0431, 0.8061, 0.9577], ["O", 0.0399, 0.8157, 0.6198], ["La", 0.609, 0.2693, 0.627], ["O", 0.9632, 0.9559, 0.8958], ["La", 0.5461, 0.7459, 0.7965], ["La", 0.3914, 0.3588, 0.9036], ["La", 0.9937, 0.2178, 0.4645], ["O", 0.0288, 0.2213, 0.6973], ["N", 0.9337, 0.5204, 0.7033], ["O", 0.6532, 0.0227, 0.8268], ["O", 0.2743, 0.6914, 0.6331], ["La", 0.3331, 0.8947, 0.7324], ["O", 0.8298, 0.4036, 0.6194], ["La", 0.7447, 0.545, 0.6669], ["O", 0.7414, 0.1983, 0.4469], ["O", 0.2424, 0.4791, 0.5211], ["N", 0.3277, 0.4239, 0.7051], ["N", 0.4619, 0.458, 0.4447], ["La", 0.1712, 0.6662, 0.555], ["O", 0.2304, 0.3501, 0.7935], ["La", 0.6994, 0.915, 0.6791], ["La", 0.525, 0.282, 0.4816], ["La", 0.2287, 0.5425, 0.7607], ["O", 0.8559, 0.2677, 0.7979], ["O", 0.789, 0.0872, 0.7238], ["O", 0.059, 0.1824, 0.6115], ["La", 0.3629, 0.9572, 0.492], ["O", 0.8824, 0.3826, 0.8799], ["La", 0.1562, 0.0884, 0.9019], ["O", 0.1898, 0.3113, 0.8904], ["Al", 0.8516, 0.778, 0.5312], ["O", 0.4741, 0.8311, 0.8851], ["Al", 0.8778, 0.8218, 0.6173], ["N", 0.7672, 0.8682, 0.9549], ["O", 0.1789, 0.4499, 0.6055], ["La", 0.8522, 0.0729, 0.8505], ["N", 0.8937, 0.6927, 0.898], ["La", 0.0256, 0.3701, 0.6438], ["O", 0.8037, 0.7989, 0.4333], ["O", 0.5954, 0.4519, 0.5209], ["La", 0.2423, 0.4882, 0.4531], ["La", 0.7128, 0.9723, 0.4635], ["O", 0.6828, 0.0945, 0.9707], ["O", 0.7255, 0.583, 0.7926], ["La", 0.8881, 0.6749, 0.7622], ["La", 0.2922, 0.1447, 0.8019], ["O", 0.4038, 0.2703, 0.6334], ["La", 0.0541, 0.3385, 0.8348], ["N", 0.5536, 0.8846, 0.5043], ["N", 0.2974, 0.9796, 0.9532], ["N", 0.8356, 0.985, 0.6232], ["La", 0.6072, 0.0643, 0.7626], ["N", 0.3843, 0.9146, 0.8006], ["O", 0.2249, 0.8775, 0.8756], ["N", 0.158, 0.6062, 0.9759], ["O", 0.4331, 0.1711, 0.7368], ["N", 0.2418, 0.7211, 0.4556], ["La", 0.7107, 0.4097, 0.8391], ["La", 0.8568, 0.3067, 0.7313], ["La", 0.5553, 0.649, 0.4838], ["O", 0.5413, 0.2574, 0.8116], ["O", 0.1936, 0.0595, 0.747], ["O", 0.6764, 0.1682, 0.5726], ["La", 0.8902, 0.1213, 0.5672], ["La", 0.9904, 0.0245, 0.7601], ["O", 0.9514, 0.2822, 0.9586], ["La", 0.7348, 0.5181, 0.5613], ["N", 0.4107, 0.0935, 0.8713]]}, "structure_after_r2scan": {"lattice_angstrom": [[10.88, 0.0, 0.0], [0.0, 10.88, 0.0], [0.0, 0.0, 33.978]], "sites_fractional": [["Si", 0.045, 0.0367, 0.3949], ["Si", 0.1978, 0.2174, 0.4], ["Si", 0.9719, 0.4792, 0.3991], ["Si", 0.2898, 0.7701, 0.4127], ["Si", 0.4687, 0.0026, 0.4028], ["Si", 0.7726, 0.2688, 0.406], ["Si", 0.5186, 0.5143, 0.4041], ["Si", 0.7249, 0.728, 0.3991], ["Si", 0.1189, 0.3754, 0.3584], ["Si", 0.362, 0.1335, 0.3605], ["Si", 0.136, 0.8673, 0.3626], ["Si", 0.3744, 0.6263, 0.363], ["Si", 0.6249, 0.3706, 0.363], ["Si", 0.8746, 0.1248, 0.3608], ["Si", 0.6188, 0.8846, 0.3625], ["Si", 0.8687, 0.6235, 0.3586], ["Si", 0.9964, 0.2492, 0.3196], ["Si", 0.2501, 0.9975, 0.3206], ["Si", 0.0014, 0.7502, 0.3216], ["Si", 0.2505, 0.5017, 0.3214], ["Si", 0.4983, 0.2504, 0.3216], ["Si", 0.7488, 0.9994, 0.3212], ["Si", 0.4983, 0.7523, 0.3223], ["Si", 0.7458, 0.4952, 0.3206], ["Si", 0.125, 0.125, 0.2802], ["Si", 0.375, 0.375, 0.2802], ["Si", 0.125, 0.625, 0.2802], ["Si", 0.375, 0.875, 0.2802], ["Si", 0.625, 0.125, 0.2802], ["Si", 0.875, 0.375, 0.2802], ["Si", 0.625, 0.625, 0.2802], ["Si", 0.875, 0.875, 0.2802], ["Si", 0.0, 0.0, 0.2401], ["Si", 0.25, 0.25, 0.2401], ["Si", 0.0, 0.5, 0.2401], ["Si", 0.25, 0.75, 0.2401], ["Si", 0.5, 0.0, 0.2401], ["Si", 0.75, 0.25, 0.2401], ["Si", 0.5, 0.5, 0.2401], ["Si", 0.75, 0.75, 0.2401], ["Si", 0.125, 0.375, 0.2001], ["Si", 0.375, 0.125, 0.2001], ["Si", 0.125, 0.875, 0.2001], ["Si", 0.375, 0.625, 0.2001], ["Si", 0.625, 0.375, 0.2001], ["Si", 0.875, 0.125, 0.2001], ["Si", 0.625, 0.875, 0.2001], ["Si", 0.875, 0.625, 0.2001], ["Si", 0.0, 0.25, 0.1601], ["Si", 0.25, 0.0, 0.1601], ["Si", 0.0, 0.75, 0.1601], ["Si", 0.25, 0.5, 0.1601], ["Si", 0.5, 0.25, 0.1601], ["Si", 0.75, 0.0, 0.1601], ["Si", 0.5, 0.75, 0.1601], ["Si", 0.75, 0.5, 0.1601], ["Si", 0.125, 0.125, 0.1201], ["Si", 0.375, 0.375, 0.1201], ["Si", 0.125, 0.625, 0.1201], ["Si", 0.375, 0.875, 0.1201], ["Si", 0.625, 0.125, 0.1201], ["Si", 0.875, 0.375, 0.1201], ["Si", 0.625, 0.625, 0.1201], ["Si", 0.875, 0.875, 0.1201], ["Si", 0.0036, 0.9933, 0.079], ["Si", 0.2488, 0.2507, 0.0804], ["Si", 0.9994, 0.4985, 0.0793], ["Si", 0.2534, 0.7506, 0.0815], ["Si", 0.4962, 0.0071, 0.0788], ["Si", 0.7513, 0.2418, 0.0764], ["Si", 0.5034, 0.4962, 0.0805], ["Si", 0.7559, 0.7494, 0.0795], ["Si", 0.1223, 0.3698, 0.04], ["Si", 0.372, 0.1381, 0.0366], ["Si", 0.1379, 0.8723, 0.0387], ["Si", 0.3723, 0.6203, 0.0433], ["Si", 0.6195, 0.3716, 0.0366], ["Si", 0.8763, 0.1039, 0.0359], ["Si", 0.6269, 0.8791, 0.0426], ["Si", 0.8866, 0.6286, 0.0369], ["Si", 0.0181, 0.2234, 0.9994], ["Si", 0.234, 0.0245, 0.9969], ["Si", 0.0572, 0.7152, 0.9975], ["Si", 0.2494, 0.4985, 0.002], ["Si", 0.4502, 0.2995, 0.9934], ["Si", 0.745, 0.9725, 0.9926], ["Si", 0.5174, 0.7331, 0.0076], ["Si", 0.7297, 0.5254, 0.0018], ["N", 0.8126, 0.9507, 0.5241], ["O", 0.0418, 0.5538, 0.434], ["O", 0.4114, 0.5662, 0.7749], ["O", 0.6505, 0.3572, 0.7032], ["O", 0.3736, 0.1687, 0.5218], ["O", 0.5603, 0.9139, 0.6355], ["O", 0.5624, 0.4912, 0.8845], ["O", 0.6678, 0.188, 0.8834], ["O", 0.2588, 0.9849, 0.6698], ["La", 0.9594, 0.5087, 0.9308], ["La", 0.7383, 0.2734, 0.944], ["O", 0.0076, 0.0014, 0.4411], ["La", 0.3558, 0.8659, 0.624], ["O", 0.141, 0.7173, 0.7386], ["N", 0.0015, 0.7301, 0.5191], ["Al", 0.3825, 0.9018, 0.8526], ["O", 0.7888, 0.7451, 0.578], ["La", 0.0416, 0.0192, 0.6521], ["La", 0.6361, 0.9351, 0.5684], ["O", 0.4778, 0.7826, 0.9635], ["N", 0.3798, 0.8912, 0.4202], ["O", 0.9623, 0.886, 0.7034], ["Al", 0.5561, 0.1322, 0.8494], ["La", 0.5103, 0.0023, 0.9351], ["La", 0.3498, 0.497, 0.6456], ["O", 0.4986, 0.2399, 0.9505], ["N", 0.1964, 0.2657, 0.4475], ["N", 0.6312, 0.8134, 0.7413], ["O", 0.7409, 0.6585, 0.5112], ["La", 0.0608, 0.6814, 0.6745], ["O", 0.5697, 0.4905, 0.6214], ["La", 0.2218, 0.2749, 0.5554], ["N", 0.3506, 0.4095, 0.9747], ["La", 0.0209, 0.7667, 0.4536], ["La", 0.6531, 0.6725, 0.9197], ["O", 0.5118, 0.0796, 0.4424], ["O", 0.1223, 0.1229, 0.9817], ["N", 0.8846, 0.3676, 0.4183], ["La", 0.2717, 0.1967, 0.6941], ["N", 0.6189, 0.6288, 0.4162], ["O", 0.9149, 0.8647, 0.8033], ["N", 0.0717, 0.1174, 0.8353], ["La", 0.2805, 0.77, 0.9358], ["O", 0.6208, 0.6306, 0.9933], ["O", 0.0284, 0.2307, 0.5281], ["La", 0.4886, 0.3718, 0.7517], ["O", 0.0224, 0.5795, 0.8086], ["O", 0.3023, 0.8327, 0.5588], ["N", 0.7659, 0.4899, 0.9547], ["La", 0.0286, 0.7694, 0.8495], ["O", 0.835, 0.7205, 0.6551], ["Al", 0.8979, 0.8338, 0.9278], ["O", 0.03, 0.792, 0.9562], ["O", 0.0487, 0.7923, 0.6154], ["La", 0.5897, 0.2708, 0.6263], ["O", 0.9618, 0.9498, 0.8956], ["La", 0.5456, 0.7105, 0.796], ["La", 0.3937, 0.3563, 0.9033], ["La", 0.9934, 0.2136, 0.464], ["O", 0.0149, 0.1988, 0.6982], ["N", 0.9187, 0.5038, 0.7071], ["O", 0.6526, 0.0208, 0.8261], ["O", 0.2916, 0.7046, 0.6612], ["La", 0.2916, 0.8592, 0.7335], ["O", 0.8109, 0.4005, 0.622], ["La", 0.7271, 0.5408, 0.6714], ["O", 0.735, 0.2012, 0.448], ["O", 0.2319, 0.4708, 0.5293], ["N", 0.3149, 0.4096, 0.7075], ["N", 0.4553, 0.4575, 0.446], ["La", 0.1551, 0.6717, 0.5579], ["O", 0.2172, 0.3328, 0.7932], ["La", 0.7298, 0.9035, 0.6816], ["La", 0.5155, 0.2787, 0.482], ["La", 0.2089, 0.5195, 0.7601], ["O", 0.8525, 0.2611, 0.8011], ["O", 0.7684, 0.0776, 0.729], ["O", 0.0686, 0.1886, 0.6099], ["La", 0.3592, 0.9451, 0.4947], ["O", 0.8773, 0.3676, 0.8836], ["La", 0.1577, 0.0783, 0.9012], ["O", 0.1973, 0.3017, 0.8885], ["Al", 0.8437, 0.7774, 0.5285], ["O", 0.4803, 0.8104, 0.8835], ["Al", 0.886, 0.81, 0.6134], ["N", 0.7586, 0.8738, 0.954], ["O", 0.1419, 0.5038, 0.6223], ["La", 0.8533, 0.0667, 0.8489], ["N", 0.875, 0.6921, 0.8964], ["La", 0.0069, 0.3623, 0.6459], ["O", 0.7988, 0.7963, 0.435], ["O", 0.5877, 0.4461, 0.5236], ["La", 0.2366, 0.4876, 0.4602], ["La", 0.7064, 0.9721, 0.4635], ["O", 0.6675, 0.0912, 0.9753], ["O", 0.7109, 0.5431, 0.7891], ["La", 0.8772, 0.6513, 0.7646], ["La", 0.2819, 0.1314, 0.8031], ["O", 0.3788, 0.2755, 0.6306], ["La", 0.0477, 0.3345, 0.8368], ["N", 0.5492, 0.8765, 0.5051], ["N", 0.2936, 0.9745, 0.9534], ["N", 0.8526, 0.974, 0.6206], ["La", 0.5837, 0.0173, 0.7635], ["N", 0.3955, 0.8917, 0.7973], ["O", 0.2295, 0.8579, 0.8733], ["N", 0.1558, 0.604, 0.9769], ["O", 0.4222, 0.1621, 0.7397], ["N", 0.2426, 0.7191, 0.4574], ["La", 0.7067, 0.396, 0.8416], ["La", 0.8388, 0.2912, 0.7333], ["La", 0.5541, 0.646, 0.4843], ["O", 0.5323, 0.2575, 0.816], ["O", 0.1845, 0.0341, 0.7493], ["O", 0.6685, 0.1599, 0.576], ["La", 0.8823, 0.1183, 0.5661], ["La", 0.9758, 0.011, 0.7561], ["O", 0.9547, 0.2852, 0.9608], ["La", 0.7212, 0.5206, 0.5643], ["N", 0.4081, 0.0716, 0.8693]]}, "definitions": "The barrier for holes is the channel's valence edge less the insulator's, and that for electrons is the insulator's conduction edge less the channel's. By our own rule, the glass's valence edge passes over one filled level for every 20 anions, which in oxides usually puts it 0.2 to 0.7 eV under the highest, and with nitrogen can put it further. Its conduction edge passes over up to as many empty levels that are spread over fewer than ten atoms.", "run_times": ["r²SCAN and HSE06 on the channel's crystal in our DFT code (8 atoms): 26 s on 16 vCPUs (Intel Xeon).", "melt, quench and vibrations of the glass with PET-MAD, 6 runs (92 atoms): 1,644 to 2,955 s each on 4 vCPUs (AMD EPYC).", "r²SCAN relaxation of the glass in our DFT code, 6 runs (92 atoms): 288 to 841 s each on 16 vCPUs (AMD EPYC, Intel Xeon).", "levels of the glass in our DFT code, once with HSE06 and twice with dielectric-dependent PBE0, 6 runs (92 atoms): 302 to 746 s each on 16 vCPUs (AMD EPYC, Intel Xeon).", "melt and quench of the insulator on the channel with PET-MAD, 10 runs (208 atoms): 498 to 1,017 s each on 16 vCPUs (AMD EPYC, Intel Xeon).", "r²SCAN relaxation of the stack in our DFT code, 10 runs (208 atoms): 173 to 416 s each on 16 vCPUs (AMD EPYC, Intel Xeon)."]}